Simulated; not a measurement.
{"formula": "SrCa2MnCl8", "space_group": "P2/m", "property": "effective masses", "method": {"name": "r²SCAN+U+rVV10 without spin–orbit coupling or phonons, as the bare bands' conductivity masses, averaged over each edge's carriers at 300 K", "program": "The DFT code and BoltzTraP2 26.3.1"}, "notes": ["A carrier's mass is the harmonic mean over directions.", "The distance to the next band is the least at one k-point, among the states within 0.1 eV of the edge.", "A density-of-states mass is that of one band with both spins which would hold as many carriers.", "The moments are held in their order, which a real crystal may have lost at 300 K. Another order, even of nearly the same energy, can halve or double a heavy mass.", "Values are capped at 50 mₑ. A heavier mass is only rough, and the interpolation's noise can make it far too light.", "These masses can depend strongly on the U, and with the same U two codes differed by a quarter in one of our tests. Real carriers in such a crystal may hop as small polarons, which are left out.", "Coordinates of k are in the reciprocal axes of the conventional cell.", "The remaining notes are on the crystal's structure and ground state.", "In our tests on five chlorides and bromides, the gap in r²SCAN with a U was up to 1.5 eV too narrow.", "r²SCAN+U+rVV10 can choose the wrong magnetic order, or give one to a crystal that really has none."], "caution": "Some of these results are doubtful; see the notes after them.", "values": {"electron_mass_mₑ": 3.8, "electron_masses_by_direction_mₑ": {"along b": 1.9, "at 2° from [101]": 4.8, "along [10−1]": 16}, "electron_density_of_states_mass_mₑ": 2.3, "effective_density_of_conduction_states_at_300_K_per_cm3": 8.5e+19, "conduction_bottom_at": "Γ", "distance_to_the_next_conduction_band_of_its_spin_eV": 0.04, "distance_to_the_conduction_bottom_of_the_other_spin_eV": 0.12, "hole_mass_mₑ": 5.5, "hole_masses_by_direction_mₑ": {"at 2° from [101]": 2.0, "along [10−1]": "over 50", "along b": "over 50"}, "hole_density_of_states_mass_mₑ": 6.5, "effective_density_of_valence_states_at_300_K_per_cm3": 4.2e+20, "valence_top_at": "zone-boundary point k = (0, 0.5, 0)", "distance_to_the_next_valence_band_of_its_spin_eV": 0.03, "distance_to_the_valence_top_of_the_other_spin_eV": 0.63}, "structure": {"cell": {"a": 6.139, "b": 8.23, "c": 6.409, "beta": 90.35}, "sites": [["Sr", "1a", 0, 0, 0], ["Ca", "2l", 0.5, 0.2607, 0.5], ["Mn", "1b", 0, 0.5, 0], ["Cl", "2m", 0.2676, 0, 0.6405], ["Cl", "2n", 0.2499, 0.5, 0.6726], ["Cl", "4o", 0.236, 0.2769, 0.156]], "relaxed_in": "r²SCAN+U+rVV10 (U = 1.7 eV on Mn)", "starting_structure": "a calculated one from the Alexandria database"}, "ground_state": {"method": "r²SCAN+U+rVV10", "program": "dft", "energy_above_hull_meV_per_atom": 39, "magnetic_order": "ferromagnetic", "kind_of_order_is_decided_in_this_method": false}, "notes_on_the_results": {"notes": ["Holes, whose edge lies at the zone-boundary point k = (0, 0.5, 0): 1.97 mₑ at 2° from [101], 53 along [10−1] and 55 along b, with a harmonic mean of 5.50. Their density-of-states mass, that of one band with both spins which would hold as many carriers as all their valleys do, is 6.53 mₑ. At the edge's own wavevector, the next band of its spin lies 0.44 eV lower. Among the states within 0.1 eV of the edge, that vertical distance falls to about 0.03 eV. The other spin's edge lies about 0.63 eV lower.", "The remaining notes are on the crystal's structure and ground state.", "The magnetic order is undecided, since the lowest states are too close to rank with confidence.", "The gap depends on the order: in r²SCAN+U+rVV10 and on the same k-points, another state, with opposed spins and no net moment, has a gap that is 0.13 eV wider."], "on_the_method": {"known_error": "We have no test on magnets or on bands as narrow as its electrons' and holes', whose masses depend strongly on the functional and the U, and whose real carriers often hop as small polarons."}}, "run_times": {"this_property": ["r²SCAN+U+rVV10 single point with band energies, 5 runs (12 atoms, 108 k-points, spin-polarised): from 9 s (bands at 53 k-points) to 39 s (bands at 320 k-points) on 16 vCPUs, summing to 1.9 min.", "BoltzTraP2, band interpolation and Boltzmann transport (12 atoms, 7 bands, 564 irreducible k-points): 4 s on 4 vCPUs (AMD EPYC).", "Together these used 30 vCPU-minutes."]}}